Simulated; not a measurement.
{"property": "binding of a point defect to a dislocation", "host": "Ge", "host_structure": "diamond-cubic", "dislocation": "90° Shockley partial", "burgers_vector": "1/6⟨112⟩, 2.32 Å long", "line": "⟨110⟩", "glide_plane": "{111}", "form": "glide set, with the single-period reconstruction, which in r²SCAN lies 0.05 eV/Å above the lowest form found", "defect": "interstitial Li", "series": ["Interstitials at the 90° Shockley partial (single period) in Ge, by defect", "Interstitial Li at the dislocations of Ge, by dislocation", "Interstitial Li at the 90° Shockley partial (single period) in diamond-cubic elements, by host"], "definition": "The defect's energy in the perfect crystal less that at its best place found at the core, each over the same cell without it, so that a positive value means attraction. The defect is defined by the atoms added and removed, and may take any shape. The main value has the Fermi level at the middle of each method's own gap, and on each side the charge that HSE06 makes stable there, among those found. The cores' own bands keep their filling.", "cell": "A periodic cell of 576 atoms, 16.1 Å long along the line, has two straight dislocations of opposite sign, joined by a ribbon of intrinsic stacking fault. Each lies 20 Å from the nearest other, and the cell was strained to cancel its mean stress, except along the line. One dislocation takes the defect.", "method": "Plane-wave PAW DFT in our DFT code, at 0 K, with no vibrations or spin–orbit coupling. Every run has a cutoff of 330 eV (the middle of its fade, and below the program's default for many elements), with our DFT code's larger frozen core for Ge, and Gaussian smearing of 0.01 eV. r²SCAN relaxed the structures, at its own lattice. The values in HSE06 and a dielectric-dependent r²SCAN hybrid (5.6% exact exchange, which is 1/ε∞ in r²SCAN) are single points on those. Each supercell's energy follows our DFT code's search for lower electronic states, magnetic ones included. The reference is a perfect supercell of 576 atoms with the same length along the line. Forces are under 0.02 eV/Å, at the k-point (¼, ¼, ¼). Charged cells have Kumagai and Oba's correction, with r²SCAN's static permittivity (a mean of 17.7), and the two cells are aligned by the potential at the atoms farthest from the cores. A charge counts only where our own test finds its carriers bound to the defect, and not spread through the cell or along a core. A carrier that only a hybrid's own relaxation would trap is missed.", "search": "At the core the learned potential PET-MAD made 96 relaxations, from unlike hollows and other places and from random leaps. At each charge of the main search another learned potential relaxed 76 starts. In 160 more in all, the interstitial had changed places with a near atom. DFT relaxed 19 structures: the lowest of those, and at other charges its own lowest, and some for their likeness to the crystal's best. The perfect crystal was searched likewise, with 4 in DFT.", "known_errors": "This kind of calculation missed its small check against measurements. In Si, r²SCAN binds neutral O 44% and neutral B 90% more strongly than measured, and neutral Au 53% more weakly, though measurements average over sites. A weaker check of sites, mostly against images of nitride alloys, passed with 9 of 10: in eight cases in GaN, AlN and diamond (four from one experiment) r²SCAN puts the solute on the observed side of the core, as its size alone would, and in GaN it picks the dislocation that gathers more Al, but not the one that gathers more Mg. Binding energies in other hosts, and the charge levels, are unchecked. In 15 repeats, a cell with 1.8 times the atoms changed r²SCAN's binding by 0.025 eV (3%) on average, and by up to 0.08 eV (20%) for a charged dopant in GaAs. In 5, a longer line changed it by 0.016 eV (1%) on average. In 29 random cases, two searches from different seeds, one twice as wide and neither with exchanges of atoms, gave main values within 0.05 eV in 25. For a vacancy and an interstitial in SiC they differed by 0.6 and 0.7 eV (19 and 66%). In 6 cases the energy at some charge differed by over 0.1 eV, so the other charges and the levels are less sure. On 67 bindings in 14 semiconductors, r²SCAN in VASP differed by 0.024 eV (2%) on average, and at most by 0.18 eV (43%), for Cu in InP. That leaves out five in which VASP ended in another spin state, and those in which it gave no value. In 58 tests of r²SCAN, PBEsol and RPBE on small cells, these settings gave forces within 0.5% of those at 600 eV with the default cores.", "doubts": ["Some of these results are doubtful; see the notes after them."], "charge": {"at_the_core": 1, "in_the_perfect_crystal": 1}, "binding_energy_eV": {"r²SCAN": 0.26, "HSE06": 0.23, "dielectric-dependent r²SCAN hybrid": 0.26}, "by_charge": {"+3": {"r²SCAN at the core": "leaves holes in a band", "r²SCAN in the perfect crystal": "leaves holes in a band"}, "+1": {"r²SCAN at the core": "10 Ge at 2.74–3.26 Å, 0.0 μB", "r²SCAN in the perfect crystal": "10 Ge at 2.54–2.87 Å, 0.0 μB", "binding_eV": {"r²SCAN": 0.26, "HSE06": 0.23}}, "0": {"r²SCAN at the core": "7 Ge at 2.62–2.70 Å, 1.0 μB", "r²SCAN in the perfect crystal": "leaves electrons in a band"}, "−1": {"r²SCAN at the core": "7 Ge at 2.56–2.70 Å, 0.0 μB", "r²SCAN in the perfect crystal": "not calculated"}, "−3": {"r²SCAN at the core": "leaves electrons in a band", "r²SCAN in the perfect crystal": "not calculated"}}, "charge_levels": {"about": "Transitions between the charges that count, in eV above the perfect crystal's valence edge, so with no shallow, hydrogen-like ones. HSE06 has only the charges that r²SCAN makes stable, or nearly so, in or near its gap, at the core or in the crystal. The core's are given only within the window in which the clean core stays neutral, as judged by the clean array's bands and by opening a bond to trap two carriers.", "r²SCAN": {"crystal's_gap": 0.34, "in_the_perfect_crystal": "none found", "window": [0.02, 0.25], "at_the_core": "none found", "binding_eV_with_the_Fermi_level_at_the_window's_ends": [0.26, 0.26]}, "HSE06": {"crystal's_gap": 0.77, "in_the_perfect_crystal": "none found", "window": [0.04, 0.61], "binding_eV_with_the_Fermi_level_at_the_window's_ends": [0.23, 0.41]}}, "by_place": {"about": "r²SCAN's binding at each unlike place that it relaxed, with the charge +1 there and in the perfect crystal.", "columns": ["x from the core's middle (Å)", "y", "the clean site's volume (% over the crystal's)", "nearest atoms", "binding (eV)"], "rows": [[3.2, 1.1, 1.3, "10 Ge at 2.74–3.26 Å", 0.26], [0.4, -1.1, 0.1, "8 Ge at 2.57–3.10 Å", 0.22], [-0.3, 1.6, 4.5, "10 Ge at 2.62–3.23 Å", 0.17], [0.2, 1.1, 3.7, "7 Ge at 2.58–2.78 Å", 0.12], [3.5, 1.4, 2.2, "10 Ge at 2.58–3.18 Å", 0.09], [-0.5, 4.3, 5.3, "10 Ge at 2.58–3.02 Å", 0.06], [-3.2, 1.1, 1.6, "9 Ge at 2.54–2.98 Å", 0.04], [-1.5, -5.6, -4.1, "10 Ge at 2.51–2.87 Å", 0.02], [0.7, -4.8, -4.7, "10 Ge at 2.49–3.01 Å", 0.01]]}, "structures_in_r²SCAN": {"about": "Of the main states. Atoms are given in Å from the guest, with z along the line, and at the core y normal to {111}. The crystal's nearest neighbours are 2.46 Å apart. An interstitial's clean site is the six nearest atoms of the clean cell. A Löwdin charge depends on its basis, and suits only a comparison of the two places.", "clean_core": {"period_ang": 4.02, "in_8.03_ang_of_line": {"rings_of_3_4_5_or_7_atoms": {"5": 2, "7": 6}, "atoms_without_their_four_usual_neighbours": {}}, "shortest_and_longest_bonds_ang": {"Ge–Ge": [2.4, 2.56]}, "least_and_greatest_bond_angle_deg": [96, 134]}, "at_the_core": {"ang_from_the_core's_middle": 3.4, "side": "away from the extra half-plane (stretched)", "clean_site's_Voronoi_volume_percent_over_the_crystal's": 1.3, "electron's_potential_energy_at_the_clean_site_over_the_far_atoms'_eV": -0.0, "nearest_atoms": "10 Ge at 2.74–3.26 Å", "host_atoms_that_moved_over_0.3_bonds": 2, "Lowdin_charge_e": 0.76, "moment_added_to_the_cell_muB": 0.0, "charge_correction_eV": 0.04, "atoms": ["Li 0.00 0.00 0.00", "Ge 2.58 -0.90 0.15", "Ge -2.12 -0.86 -1.58", "Ge -1.47 1.57 -1.81", "Ge -1.99 -1.89 0.72", "Ge 2.36 1.61 0.17", "Ge -0.82 -0.90 2.62", "Ge -1.19 1.57 2.25", "Ge 1.04 2.32 -1.85", "Ge 1.62 -1.86 -2.03", "Ge 1.57 -1.69 2.30", "Ge 1.15 2.44 2.20", "Ge -2.57 2.36 0.25", "Ge -0.64 -1.88 -3.20"]}, "in_the_perfect_crystal": {"nearest_atoms": "10 Ge at 2.54–2.87 Å", "host_atoms_that_moved_over_0.3_bonds": 0, "Lowdin_charge_e": 0.75, "moment_added_to_the_cell_muB": 0.0, "charge_correction_eV": 0.05, "atoms": ["Li 0.00 0.00 0.00", "Ge 1.20 -0.85 -2.07", "Ge -2.40 -0.85 0.00", "Ge 1.20 -0.85 2.08", "Ge 0.00 2.55 0.00", "Ge -1.17 -1.65 -2.02", "Ge 1.17 1.66 -2.02", "Ge 2.34 -1.65 0.00", "Ge -2.34 1.66 0.00", "Ge -1.17 -1.65 2.03", "Ge 1.17 1.66 2.03"]}}, "notes_on_the_results": {"doubts": ["With the guest taken out again, the dislocation relaxed up to 0.39 eV below the clean cell in r²SCAN. In every method such a fall is taken off the binding of each state whose core has changed in that way, which for the main one is 0.39 eV in r²SCAN, 0.40 eV in HSE06 and 0.40 eV in the dielectric-dependent r²SCAN hybrid. A state that is only about halfway there is unsure by the whole fall, and a level includes any difference between its two charges' falls.", "Our DFT code warned of gap_may_close in HSE06 and the dielectric-dependent r²SCAN hybrid."]}, "run_times": ["r²SCAN relaxation of the host alone in the dipole's cell, with a search for lower electronic states, in our DFT code (576 atoms): 386 s on 32 vCPUs (AMD EPYC).", "a search of a defect's sites and shapes, with the learned potential PET-MAD, 2 runs (576 atoms): 204 to 357 s each on 16 vCPUs (AMD EPYC).", "r²SCAN relaxation of the defect in the dipole's cell, with a search for lower electronic states, in our DFT code, 19 runs (577 atoms): 28 to 139 s each on one H100.", "relaxations with a learned potential, and not DFT, 13 runs (577 atoms): 7 to 18 s each on one shared H100.", "r²SCAN relaxation of the host after the guest has left, in the dipole's cell, with a search for lower electronic states, in our DFT code, 2 runs (576 atoms): 30 to 34 s each on one H100.", "HSE06 single point of the defect in the dipole's cell, with a search for lower electronic states, in our DFT code, 4 runs (577 atoms): 51 to 56 s each on one H100.", "HSE06 single point of the host alone in the dipole's cell, with a search for lower electronic states, in our DFT code (576 atoms): 48 s on one H200.", "HSE06 single point of the host after the guest has left, in the dipole's cell, with a search for lower electronic states, in our DFT code (576 atoms): 54 s on one H100.", "r²SCAN relaxation of carriers that the clean core traps, in the dipole's cell, with a search for lower electronic states, in our DFT code, 2 runs (576 atoms): 402 to 1,248 s each on 32 vCPUs (AMD EPYC).", "dielectric-dependent r²SCAN hybrid single point of the defect in the dipole's cell, with a search for lower electronic states, in our DFT code (577 atoms): 66 s on one H100.", "dielectric-dependent r²SCAN hybrid single point of the host alone in the dipole's cell, with a search for lower electronic states, in our DFT code (576 atoms): 57 s on one H200.", "dielectric-dependent r²SCAN hybrid single point of the host after the guest has left, in the dipole's cell, with a search for lower electronic states, in our DFT code (576 atoms): 70 s on one H100.", "r²SCAN relaxation of the host alone in the perfect supercell, with a search for lower electronic states, in our DFT code (576 atoms): 359 s on 32 vCPUs (AMD EPYC).", "r²SCAN relaxation of the defect in the perfect supercell, with a search for lower electronic states, in our DFT code, 4 runs (577 atoms): 392 to 1,393 s each on 32 vCPUs (AMD EPYC).", "HSE06 single point of the defect in the perfect supercell, with a search for lower electronic states, in our DFT code (577 atoms): 50 s on one H100.", "HSE06 single point of the host alone in the perfect supercell, with a search for lower electronic states, in our DFT code (576 atoms): 46 s on one H200.", "dielectric-dependent r²SCAN hybrid single point of the defect in the perfect supercell, with a search for lower electronic states, in our DFT code (577 atoms): 64 s on one H100.", "dielectric-dependent r²SCAN hybrid single point of the host alone in the perfect supercell, with a search for lower electronic states, in our DFT code (576 atoms): 62 s on one H200."]}